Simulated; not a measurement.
{"formula": "K2HfBr4Cl2", "space_group": "C2/m", "property": "electric field gradients and quadrupole couplings", "method": {"name": "r²SCAN+rVV10", "program": "dft", "known_error": "In our tests on 74 crystals, 83 quadrupole couplings of various elements lay typically 10% from the measured ones, and within 25% four times in five, though small ones can be far off."}, "notes": ["The gradients are for atoms at rest. Vzz is the tensor's principal value of largest size. A coupling is the size of eQVzz/h, for the isotope's tabulated quadrupole moment Q (Stone, IAEA, INDC(NDS)-0833, 2021).", "Spin–orbit coupling is left out, which can move the gradients at and beside Hf. In our tests it moved some heavy elements' by next to nothing, and Bi's in Bi₂Se₃ by over half.", "The remaining notes are on the crystal's structure and ground state.", "The gap of a halide in r²SCAN+rVV10 is typically 25 to 35% too narrow, by our tests."], "structure": {"cell": {"a": 12.376, "b": 7.379, "c": 7.495, "beta": 127.69}, "sites": [["K", "4i", 0.2481, 0, 0.7659], ["Hf", "2a", 0, 0, 0], ["Br", "8j", 0.0357, 0.249, 0.2795], ["Cl", "4i", 0.2438, 0, 0.182]], "relaxed_in": "r²SCAN+rVV10", "starting_structure": "a calculated one from the Alexandria database"}, "values": {"sites": {"K": {"Vzz_1e21_V_per_m2": -0.85, "asymmetry": 0.07, "isotope": "39K", "quadrupole_coupling_size_MHz": 1.24, "highest_NQR_line_MHz": 0.619}, "Hf": {"Vzz_1e21_V_per_m2": -12.0, "asymmetry": 0.14, "isotope": "177Hf", "quadrupole_coupling_size_MHz": 979, "highest_NQR_line_MHz": 209}, "Br": {"Vzz_1e21_V_per_m2": 11.7, "asymmetry": 0.28, "isotope": "79Br", "quadrupole_coupling_size_MHz": 87.6, "highest_NQR_line_MHz": 44.3}, "Cl": {"Vzz_1e21_V_per_m2": 4.72, "asymmetry": 0.19, "Vzz_axis": "towards a neighbouring Hf", "isotope": "35Cl", "quadrupole_coupling_size_MHz": 9.32, "highest_NQR_line_MHz": 4.69}}}, "ground_state": {"method": "r²SCAN+rVV10", "program": "dft", "energy_above_hull_meV_per_atom": 6, "magnetic_order": "none"}, "notes_on_the_results": {"notes": ["By Löwdin's projections, Cl's p orbital along the axis of Vzz holds 1.76 electrons, and the two across it 1.87 each on average. These counts move charge from anions to cations, so they compare only between sites with like neighbours, and to about 0.03 electron. In our tests an imbalance of under 0.2 electron followed the gradient poorly."]}, "run_times": {"this_property": ["r²SCAN+rVV10 single point with electric field gradients (9 atoms, 144 k-points): 11 s on 4 vCPUs (AMD EPYC).", "r²SCAN+rVV10 single point (9 atoms, 144 k-points): 23 s on 4 vCPUs (AMD EPYC).", "Together these used 2.3 vCPU-minutes."]}}